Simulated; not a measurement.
{"material": "amorphous Ta₂Zr₂O₉ on 4H-SiC", "family": "amorphous insulators on GaN and silicon carbide", "design": {"channel": "4H-SiC", "host": "Zr", "guest": "Ta", "share": 0.5, "nitrogen": 0}, "what": "one cell of amorphous Ta₂Zr₂O₉", "formula": "Ta16Zr16O72", "method": "Quenched from the melt with the learned potential PET-MAD, which also gave the vibrations, and relaxed with its cell in r²SCAN (our DFT code). The gap with vibrations is from one snapshot, so its difference from the gap at rest is noisy. A gap is at Γ. It passes over one filled level for every 20 anions, and up to as many empty ones that are spread over fewer than ten atoms. The optical permittivity is from r²SCAN in VASP.", "check_against_measurements": {"summary": "Barriers for holes were compared with 18 photoemission values from three groups, mostly of simple oxides on GaN. A change of insulator within one group's values was 0.63 eV off, against 1.03 eV for predicting no change, but among the metal oxides alone it was hardly better than predicting no change. Barriers for electrons failed the same check (1.6 eV off, no better than no change), and oxynitrides, the interface's own dipole and the other properties are unchecked.", "properties": {"barrier for holes": {"bar": "missed, with an error in a change of 0.63 eV, where 0.5 was allowed and predicting no change gives 1.03", "least_change_taken_as_resolved": "0.65 eV"}}, "failed": {"barrier for electrons": "an error in a change of 1.63 eV, against a bar of 0.50 and 1.60 for predicting no change"}}, "known_limit": "Against 12 measured cases on GaN and SiC, ten of this method's conduction edges were within about 0.8 eV, as often high as low. MgO's was about 3 eV too low, and that of an oxide of Al and Ti 1.5 eV too high. So a change in the barrier for electrons between insulators was no better than predicting none.", "caveats": ["By our own rule, a cell is partly crystallised if its cations' strongest Bragg peak is over half a perfect crystal's. Glassy ones have 0.15 to 0.4 of it, and some lie between.", "The hybrid's gaps of these glasses can miss those of real films by about 2 eV either way. Silica's is 9.9 eV against a measured 8.9 (Afanas'ev and Stesmans, 2000), and MgO's barriers on GaN are 2.3 eV for holes and 0.1 for electrons, against a measured 1.2 and 2.8 (Supardan and colleagues, 2019)."], "quench_ps": 13.8, "partly_crystallised": false, "density_g_cm3": 6.256, "optical_permittivity_zz": 4.072, "gap_ev": {"r2scan": 4.153, "hse06": 5.216, "dielectric_dependent_pbe0": 5.942, "dielectric_dependent_pbe0_with_vibrations": 5.658}, "cations": {"Ta": {"anions_around": 5.312, "median_bond_angstrom": 1.92}, "Zr": {"anions_around": 6.5, "median_bond_angstrom": 2.142}}, "largest_force_left_ev_angstrom": 0.04, "structure_from_learned_potential": {"lattice_angstrom": [[11.361, 0.0, 0.0], [0.0, 11.361, 0.0], [0.0, 0.0, 11.361]], "sites_fractional": [["O", 0.0735, 0.1114, 0.4922], ["Ta", 0.3449, 0.1174, 0.3015], ["Zr", 0.2982, 0.5473, 0.7709], ["Ta", 0.0383, 0.6826, 0.3402], ["O", 0.3814, 0.7202, 0.357], ["O", 0.1247, 0.1677, 0.2606], ["O", 0.1415, 0.6762, 0.0626], ["Ta", 0.6661, 0.5475, 0.3238], ["Ta", 0.3654, 0.8378, 0.4709], ["O", 0.4907, 0.8168, 0.854], ["O", 0.8011, 0.008, 0.7066], ["O", 0.2913, 0.2578, 0.3659], ["Ta", 0.558, 0.7009, 0.7144], ["Zr", 0.3419, 0.0805, 0.0107], ["O", 0.8448, 0.4693, 0.6738], ["O", 0.7688, 0.9784, 0.055], ["O", 0.4863, 0.4234, 0.0492], ["O", 0.5174, 0.8849, 0.361], ["Zr", 0.8588, 0.3569, 0.8362], ["O", 0.6441, 0.0063, 0.8851], ["Zr", 0.8979, 0.8895, 0.1561], ["Ta", 0.6949, 0.1158, 0.767], ["O", 0.9841, 0.9384, 0.3279], ["O", 0.579, 0.8485, 0.1185], ["O", 0.549, 0.37, 0.7089], ["O", 0.7534, 0.5113, 0.1886], ["O", 0.2549, 0.4322, 0.1776], ["O", 0.0132, 0.6508, 0.504], ["O", 0.1631, 0.3548, 0.985], ["Ta", 0.4957, 0.7571, 0.2292], ["O", 0.1598, 0.7788, 0.292], ["O", 0.2276, 0.9267, 0.6951], ["Zr", 0.148, 0.3636, 0.3248], ["O", 0.5255, 0.4776, 0.3913], ["O", 0.7681, 0.2639, 0.7074], ["O", 0.7481, 0.4654, 0.9061], ["O", 0.3575, 0.2471, 0.9132], ["Ta", 0.3425, 0.8849, 0.8211], ["O", 0.6502, 0.7136, 0.3393], ["O", 0.2487, 0.4875, 0.4148], ["O", 0.8231, 0.7644, 0.0278], ["O", 0.6564, 0.2892, 0.4676], ["Zr", 0.6675, 0.839, 0.9633], ["O", 0.0411, 0.3788, 0.468], ["O", 0.1427, 0.5704, 0.6786], ["O", 0.6954, 0.1898, 0.197], ["Ta", 0.9934, 0.095, 0.3437], ["O", 0.6636, 0.0332, 0.4749], ["O", 0.2273, 0.7759, 0.5227], ["Ta", 0.3884, 0.4566, 0.4867], ["O", 0.6978, 0.7793, 0.7691], ["O", 0.2734, 0.376, 0.7562], ["Zr", 0.1465, 0.258, 0.8269], ["O", 0.3183, 0.9939, 0.4249], ["O", 0.505, 0.1354, 0.3238], ["O", 0.4692, 0.8067, 0.6072], ["O", 0.9609, 0.7264, 0.7413], ["O", 0.343, 0.2164, 0.1431], ["O", 0.0533, 0.9035, 0.0886], ["Ta", 0.1197, 0.0538, 0.6424], ["O", 0.3096, 0.9949, 0.1791], ["O", 0.0323, 0.3467, 0.1742], ["O", 0.9087, 0.7312, 0.2554], ["O", 0.2763, 0.9049, 0.9681], ["O", 0.1614, 0.1298, 0.9917], ["Zr", 0.0065, 0.4828, 0.6006], ["Zr", 0.203, 0.8247, 0.1235], ["Zr", 0.8525, 0.8412, 0.6718], ["Zr", 0.4685, 0.595, 0.0116], ["O", 0.6313, 0.6586, 0.9759], ["O", 0.387, 0.5648, 0.6088], ["Ta", 0.0409, 0.2044, 0.0862], ["O", 0.3045, 0.5233, 0.957], ["O", 0.0678, 0.5414, 0.2652], ["Ta", 0.3349, 0.3578, 0.0479], ["O", 0.7586, 0.9387, 0.2796], ["Ta", 0.6829, 0.882, 0.405], ["O", 0.3896, 0.3111, 0.5564], ["O", 0.0338, 0.1204, 0.7588], ["O", 0.5376, 0.6018, 0.1899], ["Ta", 0.6745, 0.1649, 0.3698], ["O", 0.6301, 0.5888, 0.6266], ["O", 0.0282, 0.3687, 0.753], ["Zr", 0.419, 0.2508, 0.7217], ["O", 0.9369, 0.0996, 0.1622], ["O", 0.7601, 0.5, 0.4444], ["O", 0.0177, 0.9091, 0.6198], ["O", 0.518, 0.0934, 0.0543], ["O", 0.8456, 0.161, 0.3802], ["O", 0.7771, 0.8079, 0.5196], ["Zr", 0.1196, 0.7542, 0.667], ["O", 0.2565, 0.7305, 0.7905], ["O", 0.9547, 0.514, 0.992], ["O", 0.388, 0.0424, 0.8336], ["Zr", 0.1064, 0.5099, 0.0788], ["Zr", 0.7954, 0.58, 0.029], ["Ta", 0.6761, 0.1165, 0.0489], ["O", 0.7246, 0.2126, 0.9194], ["O", 0.2417, 0.1633, 0.6912], ["O", 0.5537, 0.1309, 0.6907], ["O", 0.958, 0.2501, 0.9515], ["O", 0.3776, 0.7316, 0.109], ["O", 0.4726, 0.5982, 0.8182], ["Zr", 0.6878, 0.4111, 0.6058]]}, "structure_after_r2scan": {"lattice_angstrom": [[11.475, -0.052, 0.142], [-0.052, 11.435, 0.209], [0.142, 0.209, 11.146]], "sites_fractional": [["O", 0.0694, 0.112, 0.4893], ["Ta", 0.3466, 0.1148, 0.3057], ["Zr", 0.2957, 0.5489, 0.7699], ["Ta", 0.0346, 0.68, 0.3364], ["O", 0.3796, 0.7148, 0.3614], ["O", 0.1195, 0.1646, 0.2578], ["O", 0.144, 0.6778, 0.0708], ["Ta", 0.6658, 0.5516, 0.3202], ["Ta", 0.365, 0.8321, 0.4734], ["O", 0.4915, 0.8172, 0.8548], ["O", 0.8007, 0.0091, 0.6922], ["O", 0.2798, 0.2424, 0.3744], ["Ta", 0.5632, 0.7036, 0.7175], ["Zr", 0.3452, 0.0831, 0.0121], ["O", 0.8435, 0.4705, 0.6736], ["O", 0.773, 0.978, 0.0483], ["O", 0.4821, 0.4289, 0.05], ["O", 0.5125, 0.8841, 0.3552], ["Zr", 0.8562, 0.3504, 0.8339], ["O", 0.644, 0.0077, 0.8816], ["Zr", 0.8983, 0.8879, 0.1512], ["Ta", 0.6972, 0.1152, 0.7553], ["O", 0.9804, 0.9299, 0.3313], ["O", 0.5783, 0.85, 0.1131], ["O", 0.5492, 0.3657, 0.709], ["O", 0.7541, 0.5147, 0.1843], ["O", 0.2525, 0.4223, 0.1817], ["O", 0.0064, 0.6513, 0.5021], ["O", 0.1644, 0.3526, 0.9862], ["Ta", 0.4929, 0.757, 0.228], ["O", 0.1606, 0.778, 0.3002], ["O", 0.2238, 0.9321, 0.705], ["Zr", 0.1436, 0.3563, 0.3315], ["O", 0.528, 0.476, 0.3903], ["O", 0.7701, 0.265, 0.6981], ["O", 0.7551, 0.4608, 0.9086], ["O", 0.3655, 0.2497, 0.914], ["Ta", 0.3468, 0.8893, 0.8214], ["O", 0.6444, 0.715, 0.3388], ["O", 0.2503, 0.4761, 0.4137], ["O", 0.8233, 0.7669, 0.0227], ["O", 0.6616, 0.2904, 0.4643], ["Zr", 0.6712, 0.8397, 0.9584], ["O", 0.0389, 0.3816, 0.4764], ["O", 0.1393, 0.5793, 0.689], ["O", 0.6969, 0.1858, 0.1922], ["Ta", 0.9874, 0.0862, 0.3422], ["O", 0.6553, 0.0291, 0.472], ["O", 0.2289, 0.7723, 0.5369], ["Ta", 0.3887, 0.4569, 0.4867], ["O", 0.7007, 0.7856, 0.7664], ["O", 0.2731, 0.3784, 0.7567], ["Zr", 0.1434, 0.2603, 0.8257], ["O", 0.318, 0.989, 0.4329], ["O", 0.5035, 0.1416, 0.3289], ["O", 0.4735, 0.8053, 0.6064], ["O", 0.9566, 0.7296, 0.7484], ["O", 0.3445, 0.2141, 0.1451], ["O", 0.0555, 0.9017, 0.0845], ["Ta", 0.1194, 0.0588, 0.6427], ["O", 0.3098, 0.9938, 0.1833], ["O", 0.0308, 0.3464, 0.1773], ["O", 0.9067, 0.7275, 0.2495], ["O", 0.2831, 0.9095, 0.9718], ["O", 0.1649, 0.1327, 0.9904], ["Zr", 0.0064, 0.4894, 0.6044], ["Zr", 0.2025, 0.825, 0.1267], ["Zr", 0.8555, 0.8431, 0.6655], ["Zr", 0.4672, 0.5997, 0.0097], ["O", 0.6333, 0.6582, 0.967], ["O", 0.3841, 0.5651, 0.606], ["Ta", 0.0453, 0.2062, 0.0885], ["O", 0.3, 0.5247, 0.9624], ["O", 0.0703, 0.5385, 0.269], ["Ta", 0.3344, 0.3587, 0.0476], ["O", 0.7578, 0.9344, 0.2754], ["Ta", 0.6765, 0.88, 0.4034], ["O", 0.3924, 0.3099, 0.555], ["O", 0.0305, 0.1233, 0.7581], ["O", 0.5391, 0.6057, 0.1869], ["Ta", 0.6728, 0.1659, 0.3692], ["O", 0.6307, 0.5902, 0.6316], ["O", 0.0269, 0.3712, 0.7542], ["Zr", 0.4205, 0.2451, 0.7238], ["O", 0.9378, 0.0949, 0.1614], ["O", 0.7583, 0.506, 0.4429], ["O", 0.0222, 0.9119, 0.6228], ["O", 0.5189, 0.092, 0.0537], ["O", 0.842, 0.1517, 0.3808], ["O", 0.7737, 0.8085, 0.5173], ["Zr", 0.1208, 0.7624, 0.6848], ["O", 0.2621, 0.7344, 0.7991], ["O", 0.9612, 0.5237, 0.9958], ["O", 0.3921, 0.048, 0.8275], ["Zr", 0.1093, 0.5095, 0.0804], ["Zr", 0.8004, 0.5825, 0.0212], ["Ta", 0.6771, 0.1118, 0.0453], ["O", 0.729, 0.2088, 0.9113], ["O", 0.2393, 0.1679, 0.6904], ["O", 0.558, 0.1328, 0.6815], ["O", 0.9609, 0.2513, 0.9525], ["O", 0.3762, 0.7314, 0.1101], ["O", 0.469, 0.599, 0.818], ["Zr", 0.6886, 0.4132, 0.6035]]}, "run_times": ["r²SCAN and HSE06 on the channel's crystal in our DFT code (8 atoms): 8 s on 16 vCPUs (Intel Xeon).", "melt, quench and vibrations of the glass with PET-MAD, 6 runs (104 atoms): 978 to 2,252 s each on 4 vCPUs (AMD EPYC, Intel Xeon).", "r²SCAN relaxation of the glass in our DFT code, 6 runs (104 atoms): 138 to 628 s each on 16 vCPUs (AMD EPYC, Intel Xeon).", "levels of the glass in our DFT code, once with HSE06 and twice with dielectric-dependent PBE0, 6 runs (104 atoms): 210 to 450 s each on 16 vCPUs (AMD EPYC).", "melt and quench of the insulator on the channel with PET-MAD, 10 runs (271 atoms): 586 to 1,545 s each on 16 vCPUs (AMD EPYC, Intel Xeon).", "r²SCAN relaxation of the stack in our DFT code, 10 runs (367 atoms): 159 to 639 s each on 16 vCPUs (AMD EPYC, Intel Xeon)."]}